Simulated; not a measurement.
{"material": "P6₄22 TaSi₂(0001) on I4/mmm Mn₂Au(110)", "family": "joints between two conductors", "design": {"substrate": "Mn2Au", "film": "TaSi2", "fit": 1}, "method": "One abrupt interface between two stoichiometric slabs in vacuum, at 0 K, with the film strained to the substrate. Indices are on the axes of each space group's standard setting. Each crystal was relaxed beforehand in r²SCAN+rVV10 in VASP. The learned potential PET-MAD ranked its faces and endings, and with D3 chose the arrangement, and but for magnetic metals and some other magnets set the film's thinning and inner displacements and each slab's far face, which DFT holds as they are. r²SCAN+rVV10 in our DFT code (PAW, 480 eV, dipole correction) relaxed up to 6 Å on each side of the interface, and the same atoms of each slab alone, for up to three pairs of endings. The values are those of the pair with the highest work of separation less the cost of its two cuts, which is the potential's less what the bare slabs gain in DFT.", "check_against_measurements": {"summary": "The works were compared with published values for 30 pairs. The 6 pairs of solid elements, whose values rest on estimated surface energies, were 0.27 J/m² off (root mean square), but the 24 of a metal on a carbide, nitride or boride, mostly measured as liquid drops and then raised by 28% (the median by which the solid metals' calculated surface energies exceed their liquids' measured surface tensions), were 1.3 J/m² too high on average, and their differences hardly beat predicting none (1.15 against 1.26 J/m²). The work functions of 41 faces, nearly all of elements, were 0.31 eV off, and 0.11 eV too low on average. Works between other compounds, and the distance, are unchecked. About a fifth of the library was added after this comparison: most of its magnets, ordered alloys and semimetals, every crystal of over 24 atoms, and those with Pr, Nd or a noble gas.", "properties": {"work of separation": {"bar": "missed, with an error in a change of 1.18 J/m², against a bar of 0.45 and 1.44 for predicting no change", "least_change_taken_as_resolved": "1.45 J/m²"}, "contact potential": {"bar": "missed, with an error in a change of 0.41 eV, against a bar of 0.30 and 0.82 for predicting no change", "least_change_taken_as_resolved": "0.45 eV"}}}, "warnings": ["r²SCAN often makes a magnetic metal's moments too large, as it may Mn₂Au's.", "Nothing tests how far the two crystals would react in time, or whether this interface could be grown. Other faces, endings or oxygen contents can give very different values."], "substrate": {"formula": "Mn2Au", "space_group": "I4/mmm", "lattice_lengths_A": [3.306, 3.306, 8.453], "face": "(110)", "cells_in_the_ending": 1, "outer_planes_before_relaxing": "Mn₂Au, Mn₂Au at 2.3 Å", "on_the_relaxed_bare_face": "each element's outermost atom lies at a depth of 0.0 Å for Mn and 0.0 Å for Au", "space_group_note": "The group is that without the spins. The cell was relaxed in a magnetic order of lower symmetry.", "bare_work_function_eV": 4.7}, "film": {"formula": "TaSi2", "space_group": "P6_422", "lattice_lengths_A": [4.767, 4.767, 6.553], "face": "(0001)", "cells_in_the_ending": 1, "outer_planes_before_relaxing": "TaSi₂, TaSi₂ at 2.2 Å", "on_the_relaxed_bare_face": "each element's outermost atom lies at a depth of 0.0 Å for Si and 0.2 Å for Ta", "note": "The lattice lengths are the unstrained crystal's, and the bare levels the strained film's.", "bare_work_function_eV": 4.28}, "fit": "1 cell of TaSi₂(0001) on 1 of Mn₂Au(110), with [2-1-10] along [1-10], in 19.8 Å² and 33 atoms; the film is strained by +2.4% and −1.9% in the plane and +0.1% along its normal", "values": {"work_of_separation_J_per_m2": 3.49, "shortest_distance_across_A": 2.46, "contact_potential_eV": -0.42}, "standard_errors": {}, "definitions": {"work_of_separation_J_per_m2": "The energy to part the interface into two relaxed slabs, with the film still strained.", "shortest_distance_across_A": "The shortest distance between an atom of the substrate and one of the film.", "contact_potential_eV": "The film's work function less the substrate's, on the bare faces that join."}, "search": ["the learned potential PET-MAD, with D3's dispersion, relaxed 32 placings, and has a work of separation of 5.28 J/m² for this one", "Mn₂Au ends, before relaxing and in one cell of its face, in Mn₂Au, Mn₂Au at 2.3 Å", "TaSi₂ ends, before relaxing and in one cell of its face, in TaSi₂, TaSi₂ at 2.2 Å", "TaSi₂ is chiral, and the search may have laid it in either hand", "the potential has no spin, and was given V in place of Mn", "in the search, magnetic Mn₂Au kept its bulk's structure throughout"], "other_endings": [], "bonding": "shortest distance across 2.46 Å (Si–Mn, the film's atom first); contacts within 1.17 times their covalent radii and 0.7 Å of both atoms' shortest: Si–Mn 15.2 per nm² at 2.46–2.67 Å, Si–Au 5.1 per nm² at 2.68 Å, Ta–Mn 10.1 per nm² at 2.79–2.95 Å, Ta–Au 5.1 per nm² at 2.85 Å", "magnetism": ["bulk Mn₂Au is antiferromagnetic, with 4.0 µB on Mn, which came lowest from 8 collinear starts in VASP's r²SCAN before it was relaxed, by 216 meV for each magnetic atom; longer and non-collinear orders weren't tried, and the real crystal's may differ", "in our DFT code's spheres, which differ from VASP's, its magnetic atoms nearest the interface have 3.5 to 3.8 µB on Mn, against 4.1 µB on Mn at the bare face; inside the slab they have 3.9 to 4.0 µB on Mn", "Mn₂Au's cells are counted as magnetic ones, and its slab's moments needn't cancel", "with spins started as in the bulk, the joined cell has −0.7 µB, and its parts 0.0"], "moments_of_the_structures_atoms_bohr_magnetons": [4.13, -4.14, -0.0, 3.96, -3.96, -0.0, 3.94, -3.95, -0.0, 3.91, -3.97, -0.01, 3.46, -3.83, -0.01, -0.0, -0.0, -0.0, 0.0, -0.0, -0.0, -0.01, -0.0, -0.0, -0.01, -0.0, -0.0, -0.04, -0.01, -0.01, -0.01, -0.04, -0.05], "structure": {"cell_A": [[4.676, 0.0, 0.0], [-2.338, 4.227, 0.0], [0.0, 0.0, 35.84]], "symbols": "Mn Mn Au Mn Mn Au Mn Mn Au Mn Mn Au Mn Mn Au Ta Si Si Ta Si Si Ta Si Si Ta Si Si Ta Si Si Ta Si Si", "substrate_atoms": 15, "positions_from_the_learned_potential_A": [[-0.0, 2.8, 6.72], [2.34, 1.43, 6.72], [0.0, 0.0, 6.72], [2.34, 2.8, 9.06], [0.0, 1.43, 9.06], [2.34, 0.0, 9.06], [-0.0, 2.8, 11.4], [2.34, 1.43, 11.4], [0.0, 0.0, 11.4], [2.34, 2.8, 13.74], [0.0, 1.43, 13.74], [2.34, 0.0, 13.74], [-0.0, 2.8, 16.07], [2.34, 1.43, 16.07], [0.0, 0.0, 16.07], [1.77, 0.75, 28.98], [-0.58, 2.24, 29.12], [1.78, 3.48, 29.12], [4.11, 0.74, 26.94], [-0.52, 3.52, 26.91], [1.72, 2.2, 26.91], [2.94, 2.86, 24.75], [0.6, 4.2, 24.74], [0.6, 1.51, 24.75], [1.77, 0.75, 22.56], [-0.53, 2.2, 22.57], [1.73, 3.52, 22.57], [4.09, 0.76, 20.4], [-0.52, 3.55, 20.41], [1.69, 2.18, 20.42], [2.94, 2.8, 18.34], [2.9, 0.05, 18.16], [0.61, 1.46, 18.15]], "relaxed_positions_A": [[0.0, 2.8, 6.72], [2.34, 1.43, 6.72], [0.0, 0.0, 6.72], [2.34, 2.8, 9.06], [0.0, 1.43, 9.06], [2.34, 0.0, 9.06], [0.0, 2.8, 11.4], [2.34, 1.43, 11.4], [0.0, 0.0, 11.4], [2.36, 2.8, 13.7], [0.03, 1.46, 13.71], [2.37, -0.01, 13.76], [0.21, 2.84, 16.27], [2.53, 1.42, 16.01], [0.19, 0.01, 15.95], [1.7, 0.72, 29.12], [-0.65, 2.21, 29.26], [1.71, 3.45, 29.26], [4.04, 0.71, 27.08], [-0.59, 3.49, 27.05], [1.65, 2.17, 27.05], [2.87, 2.83, 24.89], [0.53, 4.18, 24.88], [0.53, 1.48, 24.88], [1.7, 0.72, 22.68], [-0.59, 2.17, 22.68], [1.65, 3.49, 22.68], [4.02, 0.72, 20.51], [-0.59, 3.49, 20.51], [1.62, 2.18, 20.52], [2.84, 2.83, 18.4], [2.79, 0.07, 18.29], [0.56, 1.38, 18.22]], "largest_force_eV_per_A": 0.073}, "run_times": ["structure search with the learned potential PET-MAD and D3 (33 atoms): 50 s on 16 vCPUs (AMD EPYC).", "r²SCAN+rVV10 relaxation of a slab in our DFT code, 3 runs (15 to 33 atoms): 37 to 400 s each on 16 vCPUs (Intel Xeon).", "r²SCAN+rVV10 single point of a slab in our DFT code, 3 runs (15 to 33 atoms): 23 to 148 s each on 16 vCPUs (AMD EPYC, Intel Xeon)."]}